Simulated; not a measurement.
{"material": "amorphous SiO₂/largely crystalline HfO₂ with an oxide layer of 50% Ra and 50% Yb", "family": "dipole layers between amorphous silica and largely crystalline hafnia", "design": {"dopant": "Yb", "codopant": "Ra", "share": 50}, "added_cations_1e14_per_cm2": {"Ra": 3.63, "Yb": 3.63}, "method": "Learned potentials made this structure. NEP89 quenched the two films, and PET-MAD relaxed them, and then, with every mass set to 25 u, melted the middle of the stack at 5000 K, held it at 3200 K for 4.5 ps, cooled it to 1400 K in 9 ps and then to 100 K, and relaxed it. r²SCAN in VASP at 420 eV (PAW, Γ point, dipole correction) then relaxed it for up to 12 steps, towards 0.12 eV/Å. Atoms tagged 0 stayed where the potentials put them, and those tagged 2 moved as one body. A threshold shift is the vacuum step of a blank, which is the same stack with a layer of HfO₂, less this stack's. The learned potential is poor for open 4f shells, so it melted Lu in place of Yb, and only the DFT relaxation tells the two apart. There Yb is trivalent, with its 4f electrons held in the core, so their levels are left out of the gap. Our DFT code has no PAW file of Eu, Gd or Yb with 4f in the core, so VASP calculated these cells. The undoped ones are our DFT code's.", "check_against_measurements": "This method missed its check: for six elements, differences between mean shifts were 0.32 V off, where 0.25 was allowed and predicting no change gives 0.44. That supports a large change's direction, and not its size. The other quantities are unchecked. No measured shift was compared for Ra. No measured shift was compared for Yb.", "limits": "There is no silicon channel, gate metal or fixed charge, and the layer was put at the interface by hand. The potentials have no explicit long-range electrostatics. PET-MAD's energies favour large dipoles more than r²SCAN's do, so it probably exaggerates differences between layers. The slab's free faces can set its gap. The melt's height is fixed by an assumed volume for each oxide, which the added thickness mostly repeats.", "note": "This is one small glass. Its step scatters from glass to glass by 0.6 to 1.2 V, depending on the layer, so only the mean of many is a prediction. A state's shares are of its weight inside VASP's PAW spheres, and another division would give other shares.", "zero_of_the_shifts": "The blank only adds HfO₂ to HfO₂, which should shift nothing, yet its vacuum step lies 0.26 ± 0.05 V from that of the stack with no layer, for an unknown cause. So the zero of these shifts is unsure by about that much, and those from the blank were mostly more negative than the measured ones.", "threshold_shift_of_all_cells_V": {"mean": -0.791, "standard_error": 0.085, "cells": 128, "mean_from_the_stack_with_no_layer": -0.526}, "r2SCAN": {"vacuum_step_hafnia_less_silica_eV": -1.835, "slab_gap_eV": 3.842, "highest_filled_state_shares": {"Si": 0.0, "O": 0.89, "Hf": 0.1, "Yb": 0.0, "Ra": 0.01}, "lowest_empty_state_shares": {"Si": 0.0, "O": 0.14, "Hf": 0.76, "Yb": 0.0, "Ra": 0.1}, "threshold_shift_V": -0.47, "largest_force_left_eV_per_angstrom": 0.113, "dopants": {"Ra": {"effective_coordination_number": 7.57, "oxygen_bond_angstrom": 2.865, "share_of_its_oxygens_on_Si": 0.14, "share_of_its_oxygens_on_Hf": 0.89}, "Yb": {"effective_coordination_number": 4.94, "oxygen_bond_angstrom": 2.199, "share_of_its_oxygens_on_Si": 0.69, "share_of_its_oxygens_on_Hf": 0.5}}, "Si_O_Si_bridges": 41, "oxygens_on_one_Si": 14, "O_O_bonds": 0}, "structure_from_the_learned_potentials": {"cell_angstrom": [10.5, 10.5, 30.0], "elements": "Si O Si Si Si O O Si O O Si O O O O O Si O Si O O O O Si O Si Si O O O O Si O O O Si Si Si O O O Si Si Si Si O Si O O O O O O Si O O Si O O O O O O O O O Si O O Si O O Hf Hf O O O O Hf O Hf O O O O O O O Hf O O O O Hf Hf O O O Hf Hf O O Hf Hf O O O Hf O O O O O O O Hf Hf O Hf O O O O O O O O Hf O Hf O Hf Hf O O Hf O Hf O Hf O Hf Hf O O Yb O O O O O Yb O Ra Ra Ra Ra O O Yb O Yb", "tags": "000101000001100001110101011000110100001110110110101011000011010011101011212221211122111211212222122122212211221122212211112211121211211221221111111111111111111111", "positions_angstrom": [[4.517, 4.554, 6.415], [3.075, 4.313, 7.109], [4.161, 9.939, 6.433], [7.605, 0.383, 12.03], [8.043, 7.101, 6.498], [4.093, 0.778, 10.501], [4.951, 3.144, 5.759], [3.866, 0.668, 8.913], [1.1, 3.578, 8.775], [8.564, 9.489, 8.864], [5.426, 1.963, 6.776], [1.045, 4.787, 12.418], [3.76, 4.858, 14.09], [9.339, 2.092, 8.504], [1.422, 2.11, 6.668], [8.844, 5.83, 5.902], [1.598, 0.598, 7.249], [5.733, 6.254, 12.505], [4.509, 0.669, 12.048], [8.306, 9.468, 11.545], [9.036, 8.365, 6.56], [10.162, 5.642, 14.911], [6.899, 2.22, 7.341], [7.794, 0.114, 14.933], [2.257, 0.732, 8.727], [4.832, 6.153, 11.155], [8.969, 10.271, 10.244], [7.51, 6.721, 7.996], [4.508, 1.939, 8.13], [8.569, 0.456, 6.607], [1.902, 9.174, 11.431], [1.014, 0.036, 11.726], [5.689, 4.797, 7.522], [8.909, 9.401, 14.9], [2.621, 10.382, 6.213], [6.006, 6.187, 8.294], [9.541, 4.578, 6.617], [8.461, 1.982, 7.122], [3.863, 4.879, 11.19], [5.807, 6.1, 9.869], [0.043, 0.079, 10.414], [9.264, 9.726, 7.397], [8.997, 6.182, 13.869], [10.093, 8.9, 13.895], [1.624, 3.633, 7.222], [4.208, 1.887, 13.062], [0.265, 2.681, 14.754], [5.227, 0.574, 5.961], [3.959, 9.78, 12.778], [0.638, 4.596, 6.358], [8.881, 5.109, 12.652], [5.017, 7.252, 7.574], [1.825, 1.342, 12.192], [3.17, 8.458, 12.086], [9.304, 4.631, 8.251], [4.519, 5.859, 5.424], [5.155, 7.275, 5.947], [0.322, 10.137, 7.441], [7.946, 0.892, 13.522], [6.041, 0.289, 11.999], [6.736, 7.377, 5.563], [6.412, 9.824, 15.183], [4.384, 8.617, 5.526], [4.37, 9.854, 8.072], [0.043, 10.106, 12.966], [9.848, 3.571, 10.733], [10.078, 4.09, 12.246], [8.979, 3.137, 6.1], [0.865, 8.434, 14.788], [10.008, 3.449, 9.136], [4.008, 7.599, 11.029], [9.631, 7.524, 13.183], [3.622, 2.8, 23.055], [1.717, 4.473, 20.261], [8.865, 1.389, 22.57], [3.624, 1.427, 24.53], [1.875, 3.917, 22.753], [10.151, 9.66, 17.347], [0.123, 2.803, 23.051], [7.242, 2.598, 20.892], [5.3, 9.597, 20.222], [1.202, 4.269, 18.317], [5.371, 1.389, 22.569], [3.62, 6.687, 24.501], [5.646, 4.73, 19.934], [5.076, 0.75, 18.918], [7.222, 10.312, 20.265], [1.877, 9.174, 22.741], [5.081, 6.606, 20.38], [8.53, 4.832, 17.506], [7.123, 4.248, 24.574], [0.358, 5.744, 20.584], [3.619, 4.245, 24.576], [0.126, 8.057, 23.022], [5.371, 5.395, 24.139], [8.871, 3.914, 22.759], [6.774, 7.706, 20.894], [3.628, 9.483, 24.56], [8.875, 0.133, 24.147], [3.357, 0.345, 17.811], [5.37, 3.915, 22.764], [0.125, 4.248, 24.568], [7.125, 8.054, 23.026], [5.48, 2.702, 19.911], [0.122, 6.687, 24.493], [5.368, 6.642, 22.547], [9.003, 1.856, 18.619], [10.253, 1.084, 17.253], [5.38, 9.172, 22.744], [1.875, 6.647, 22.543], [1.769, 6.251, 16.32], [0.653, 1.168, 15.293], [7.12, 1.429, 24.531], [0.127, 9.485, 24.56], [0.124, 1.428, 24.521], [8.695, 1.027, 20.449], [3.627, 8.055, 23.023], [7.12, 6.688, 24.502], [7.641, 3.178, 16.776], [3.875, 8.14, 21.008], [3.191, 5.769, 19.822], [8.181, 1.157, 16.133], [8.867, 6.644, 22.544], [7.129, 9.484, 24.565], [10.175, 6.989, 17.734], [1.489, 1.188, 18.362], [10.497, 0.052, 20.558], [1.874, 5.395, 24.132], [3.494, 10.108, 15.811], [7.12, 2.801, 23.056], [0.397, 2.808, 20.886], [5.713, 5.533, 14.342], [8.872, 5.395, 24.134], [2.41, 8.951, 17.787], [9.939, 3.16, 16.119], [5.378, 0.133, 24.148], [1.878, 1.391, 22.568], [10.494, 5.144, 16.965], [8.875, 9.172, 22.742], [1.878, 0.133, 24.146], [6.222, 3.002, 18.098], [0.967, 8.196, 16.737], [1.658, 1.163, 20.463], [5.289, 8.145, 18.87], [8.168, 1.166, 10.711], [2.89, 3.572, 12.404], [3.417, 2.798, 20.661], [1.731, 3.37, 14.616], [3.038, 7.623, 13.462], [5.13, 6.914, 15.623], [7.632, 6.442, 14.65], [1.832, 5.993, 14.169], [3.131, 10.389, 20.064], [7.49, 7.97, 17.151], [1.451, 8.034, 19.985], [8.457, 5.202, 20.255], [3.828, 4.572, 17.17], [9.966, 2.875, 13.364], [3.427, 2.012, 16.697], [4.607, 8.766, 14.738], [6.452, 3.961, 15.441], [2.853, 1.358, 14.788]]}, "structure_after_r2SCAN": {"cell_angstrom": [10.5, 10.5, 30.0], "elements": "Si O Si Si Si O O Si O O Si O O O O O Si O Si O O O O Si O Si Si O O O O Si O O O Si Si Si O O O Si Si Si Si O Si O O O O O O Si O O Si O O O O O O O O O Si O O Si O O Hf Hf O O O O Hf O Hf O O O O O O O Hf O O O O Hf Hf O O O Hf Hf O O Hf Hf O O O Hf O O O O O O O Hf Hf O Hf O O O O O O O O Hf O Hf O Hf Hf O O Hf O Hf O Hf O Hf Hf O O Yb O O O O O Yb O Ra Ra Ra Ra O O Yb O Yb", "tags": "000101000001100001110101011000110100001110110110101011000011010011101011212221211122111211212222122122212211221122212211112211121211211221221111111111111111111111", "positions_angstrom": [[4.517, 4.554, 6.415], [3.075, 4.313, 7.109], [4.161, 9.939, 6.433], [7.486, 0.135, 12.006], [8.043, 7.101, 6.498], [4.019, 0.734, 10.518], [4.951, 3.144, 5.759], [3.866, 0.668, 8.913], [1.1, 3.578, 8.775], [8.564, 9.489, 8.864], [5.426, 1.963, 6.776], [1.003, 4.412, 12.46], [3.615, 4.462, 13.988], [9.339, 2.092, 8.504], [1.422, 2.11, 6.668], [8.844, 5.83, 5.902], [1.598, 0.598, 7.249], [5.576, 5.915, 12.503], [4.422, 0.352, 12.044], [8.28, 9.28, 11.499], [9.036, 8.365, 6.56], [9.994, 5.245, 14.864], [6.899, 2.22, 7.341], [7.598, -0.314, 14.88], [2.257, 0.732, 8.727], [4.752, 5.811, 11.105], [8.95, 10.182, 10.273], [7.51, 6.721, 7.996], [4.508, 1.939, 8.13], [8.569, 0.456, 6.607], [1.814, 8.887, 11.333], [0.961, -0.263, 11.754], [5.689, 4.797, 7.522], [8.73, 9.005, 14.774], [2.621, 10.382, 6.213], [6.006, 6.187, 8.294], [9.541, 4.578, 6.617], [8.461, 1.982, 7.122], [3.895, 4.449, 11.065], [5.782, 5.992, 9.86], [0.019, -0.027, 10.449], [9.264, 9.726, 7.397], [8.837, 5.785, 13.821], [9.936, 8.487, 13.813], [1.624, 3.633, 7.222], [4.169, 1.513, 13.143], [0.13, 2.265, 14.75], [5.227, 0.574, 5.961], [3.894, 9.396, 12.671], [0.638, 4.596, 6.358], [8.764, 4.685, 12.633], [5.017, 7.252, 7.574], [1.807, 0.992, 12.289], [3.027, 8.1, 12.021], [9.304, 4.631, 8.251], [4.519, 5.859, 5.424], [5.155, 7.275, 5.947], [0.322, 10.137, 7.441], [7.732, 0.578, 13.53], [5.938, -0.067, 11.849], [6.736, 7.377, 5.563], [6.222, 9.388, 15.102], [4.384, 8.617, 5.526], [4.37, 9.854, 8.072], [-0.011, 9.699, 12.944], [9.835, 3.379, 10.711], [10.025, 3.736, 12.264], [8.979, 3.137, 6.1], [0.652, 7.937, 14.744], [10.008, 3.449, 9.136], [3.798, 7.169, 10.981], [9.424, 7.13, 13.089], [3.201, 2.141, 22.98], [1.311, 3.871, 20.175], [8.444, 0.73, 22.494], [3.203, 0.768, 24.454], [1.454, 3.259, 22.678], [9.874, 9.193, 17.231], [-0.298, 2.144, 22.975], [6.831, 1.966, 20.829], [5.016, 8.926, 20.204], [0.888, 3.705, 18.227], [4.949, 0.73, 22.494], [3.199, 6.028, 24.425], [5.255, 4.14, 19.839], [4.776, 0.158, 18.952], [6.931, 9.694, 20.173], [1.456, 8.515, 22.666], [4.65, 5.993, 20.308], [8.264, 4.323, 17.455], [6.701, 3.589, 24.498], [-0.031, 5.143, 20.473], [3.198, 3.586, 24.5], [-0.296, 7.398, 22.946], [4.949, 4.737, 24.064], [8.45, 3.256, 22.683], [6.326, 7.175, 20.877], [3.207, 8.824, 24.484], [8.454, -0.526, 24.072], [3.072, -0.195, 17.819], [4.949, 3.256, 22.688], [-0.297, 3.589, 24.493], [6.704, 7.395, 22.95], [5.118, 2.101, 19.809], [-0.3, 6.028, 24.418], [4.947, 5.984, 22.472], [8.72, 1.323, 18.561], [9.991, 0.608, 17.185], [4.958, 8.513, 22.669], [1.453, 5.988, 22.468], [1.523, 5.786, 16.331], [0.517, 0.751, 15.289], [6.698, 0.77, 24.455], [-0.295, 8.826, 24.484], [-0.297, 0.77, 24.445], [8.365, 0.443, 20.356], [3.205, 7.396, 22.948], [6.698, 6.029, 24.426], [7.374, 2.676, 16.74], [3.494, 7.531, 20.952], [2.802, 5.167, 19.798], [7.974, 0.697, 16.1], [8.445, 5.985, 22.469], [6.708, 8.825, 24.489], [9.866, 6.505, 17.653], [1.191, 0.652, 18.314], [10.136, -0.548, 20.469], [1.453, 4.737, 24.057], [3.314, 9.679, 15.786], [6.698, 2.142, 22.981], [-0.017, 2.189, 20.826], [5.564, 5.114, 14.314], [8.451, 4.736, 24.059], [2.122, 8.455, 17.701], [9.682, 2.712, 16.036], [4.956, -0.526, 24.073], [1.457, 0.732, 22.492], [10.227, 4.665, 16.916], [8.454, 8.514, 22.667], [1.457, -0.526, 24.07], [5.966, 2.431, 18.047], [0.674, 7.707, 16.688], [1.304, 0.564, 20.386], [4.952, 7.507, 18.826], [8.107, 1.032, 10.782], [2.878, 3.213, 12.356], [3.01, 2.173, 20.612], [1.583, 3.002, 14.728], [2.838, 7.284, 13.406], [4.933, 6.481, 15.561], [7.462, 5.998, 14.606], [1.704, 5.596, 14.204], [2.774, 9.807, 20.002], [7.267, 7.432, 17.088], [1.089, 7.469, 19.922], [8.048, 4.509, 20.176], [3.568, 4.133, 17.147], [9.93, 2.456, 13.297], [3.24, 1.526, 16.81], [4.426, 8.351, 14.686], [6.223, 3.516, 15.409], [2.745, 1.008, 14.857]]}, "run_times": ["melt and quench of 2 cells with the learned potential PET-MAD, 64 runs (162 atoms): 2,057 to 6,083 s each on 4 vCPUs (AMD EPYC, Intel Xeon).", "r²SCAN relaxation in VASP, 128 runs (162 atoms): 1,213 to 7,098 s each on 16 vCPUs (AMD EPYC, Intel Xeon).", "HSE06 single point in VASP, 4 runs (162 atoms): 1,849 to 2,240 s each on 16 vCPUs (AMD EPYC, Intel Xeon)."]}